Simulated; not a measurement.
{"series": "Knocking Zn, kicked with one shared ligand, off a rearranged form of amorphous InGaZnO₄ with OH, along the normal, after a modification (OH replaced by Cl)", "what_changes": "the coverage, and with it the site", "about": "These values are gathered from the members' own records, and the series may have further members that aren't given here. A pair of members is compared in the methods that have both. The methods disagree on it if two put it in opposite orders, each by more than any stated margin, and it's otherwise too close to tell if one is within that margin. Signs are counted likewise. A percentage is null where the mean size is within the margin. Agreement between methods doesn't show that they're right.", "quantities": [{"quantity": "the least kick that takes it off, in eV", "methods_and_checks": ["Molecular dynamics in r²SCAN in VASP, on few k-points, with each threshold found to within 3%. Where surfaces are compared, each has one site, chosen for its few bonds to the host, and beside a foreign atom if any is. It needn't be the easiest site. A group's atoms all get the same velocity, and the threshold for a recoil of just one of them could be quite different. A sample was searched again in other functionals. Three thresholds in r²SCAN were checked against electron-beam damage. A threshold's largest part is the energy to free an atom, which was checked by 24 elements' cohesive energies, without zero-point or spin–orbit terms. In r²SCAN those are a mean of 0.36 eV (6%) off, and the differences between elements 0.51 eV (25%), of which 94% have the right sign. The three thresholds meet the marks that were set beforehand, and those differences miss theirs, of 20%. Neither check has a surface of this sort, so it's unchecked."], "members": [{"member": "4 in the cell, or 3.4 per nm²: ZnCl from atom 80, with 4 bonds to O and Zn", "note": "ZnClO leaves. Its own record lists doubts.", "r²SCAN": 17.4}, {"member": "8 in the cell, or 6.9 per nm²: ZnCl from atom 78, with 6 bonds to Cl, O and Zn", "note": "It probably has to squeeze past another atom. After a weaker kick it comes back while moving fast sideways, and might then bounce off.", "r²SCAN": 12.7}]}, {"quantity": "the frozen removal energy, in eV", "methods_and_checks": ["In VASP, on few k-points. The energy to take the kicked atoms far away with every atom frozen, theirs and the slab's, as single points on the r²SCAN structure. The slab and the free atoms are each neutral, and each the lowest that a few starting spins led to. The other methods start from r²SCAN's electronic states, and only rVV10 has long-range dispersion. Nothing relaxes, so it's more than a desorption energy. It can't be measured."], "members": [{"member": "4 in the cell, or 3.4 per nm²: ZnCl from atom 80, with 4 bonds to O and Zn", "note": "Its own record lists doubts.", "r²SCAN": 7.0, "r²SCAN+rVV10": 7.33, "PBEsol": 6.88, "RPBE": 5.24, "HSE06": 6.68}, {"member": "8 in the cell, or 6.9 per nm²: ZnCl from atom 78, with 6 bonds to Cl, O and Zn", "r²SCAN": 8.72, "r²SCAN+rVV10": 9.11, "PBEsol": 8.39, "RPBE": 6.42, "HSE06": 8.5}], "agreement": {"margin": 0.1, "all methods": {"on_each_member's_sign": {"agree": 2, "disagree": 0}, "on_each_pair's_order": {"agree": 1, "disagree": 0}}, "r²SCAN+rVV10 against r²SCAN": {"on_each_member's_sign": {"agree": 2, "disagree": 0}, "on_each_pair's_order": {"agree": 1, "disagree": 0}, "mean_difference": 0.36, "mean_absolute_difference_as_percent_of_the_mean_size": 4.6, "mean_absolute_difference_in_changes_between_members_as_percent_of_their_mean_size": 3.5}, "PBEsol against r²SCAN": {"on_each_member's_sign": {"agree": 2, "disagree": 0}, "on_each_pair's_order": {"agree": 1, "disagree": 0}, "mean_difference": -0.225, "mean_absolute_difference_as_percent_of_the_mean_size": 2.9, "mean_absolute_difference_in_changes_between_members_as_percent_of_their_mean_size": 12.2}, "RPBE against r²SCAN": {"on_each_member's_sign": {"agree": 2, "disagree": 0}, "on_each_pair's_order": {"agree": 1, "disagree": 0}, "mean_difference": -2.03, "mean_absolute_difference_as_percent_of_the_mean_size": 25.8, "mean_absolute_difference_in_changes_between_members_as_percent_of_their_mean_size": 31.4}, "HSE06 against r²SCAN": {"on_each_member's_sign": {"agree": 2, "disagree": 0}, "on_each_pair's_order": {"agree": 1, "disagree": 0}, "mean_difference": -0.27, "mean_absolute_difference_as_percent_of_the_mean_size": 3.4, "mean_absolute_difference_in_changes_between_members_as_percent_of_their_mean_size": 5.8}}}]}